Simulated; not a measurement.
{"formula": "Cd4TeSe2S", "space_group": "I-42m", "property": "point defect", "of": {"defect": "V on Cd's site"}, "method": {"name": "HSE06 supercell at one k-point, with the atoms held where r²SCAN+rVV10 left them after a search in PBEsol, and corrected for its size", "program": "VASP 6.6.1, with our DFT code for the band gap and the permittivities, and pydefect 0.10.1 for the correction", "known_error": "Twelve levels of V to Ni in five semiconductors, none an oxide or halide, lay 0.2 eV too near the valence band on average and up to 0.75."}, "notes": ["Charges from +3 to −1 were calculated, in a supercell of 48 atoms whose images lie 11.5 Å apart. There, at one mean-value k-point, away from Γ, VASP relaxed 25 defect structures with PBEsol, and then, with r²SCAN+rVV10, the best at each charge that the defect held. A relaxation stops, often at its first step in the second functional, once it is predicted to gain under 4 meV more in the first or 8 meV in the second, and that gain is counted. One that runs out of steps may have up to 50 meV left. The size correction (after Kumagai and Oba) uses a static permittivity of 10.0.", "Where V has a partly filled d or f shell, its levels are less sure, since its structures and spins come from semilocal functionals, and a hybrid too can misplace such a shell.", "Only the nearest neighbours are listed, so longer bonds may be left out.", "The remaining notes are on the crystal's structure and ground state.", "Without spin–orbit coupling, a narrow gap in r²SCAN+rVV10 of a compound of Sb, Te, Hg or Tl can be too wide as well as too narrow.", "With spin–orbit coupling a gap in r²SCAN+rVV10 is usually too narrow, so it needn't be nearer the real one than the gap without."], "values": {"host_band_gap_eV": 1.56, "stable_charges": [1, 0], "transition_levels": [{"charges": "+1/0", "above_valence_band_eV": 1.11, "below_conduction_band_eV": 0.45}]}, "structure": {"cell": {"a": 6.148, "c": 12.239}, "sites": [["Cd", "8i", 0.2318, 0.2318, 0.6266], ["Te", "2a", 0, 0, 0], ["Se", "4d", 0, 0.5, 0.25], ["S", "2b", 0, 0, 0.5]], "relaxed_in": "r²SCAN+rVV10", "starting_structure": "a calculated one from the Alexandria database"}, "ground_state": {"method": "r²SCAN+rVV10", "program": "our DFT code", "energy_above_hull_meV_per_atom": 11, "magnetic_order": "none"}, "notes_on_the_results": {"notes": ["VASP then ran HSE06 on three of the defect's structures and on the perfect cell, with the atoms held. Those are the states that were stable in r²SCAN or might become so, with any other spin that lay lowest in PBEsol but that neither of the two could hold, and the hybrid hasn't tested any other charge. The valence-band top is the perfect cell's highest level, moved by r²SCAN's step from its k-point to the true top, and the gap of 1.6 eV is HSE06's by our DFT code. These values leave out spin–orbit coupling, which narrows the ground state's gap by 0.12 eV.", "As the Fermi level rises through the gap, the defect's charge goes from +1 to 0. (+1/0) lies 1.11 eV above the valence-band top and 0.45 eV below the conduction-band bottom. No negative state was found to be stable in the gap.", "Counting from the valence-band top, the study from r²SCAN+rVV10's energies, in the same gap, has (+1/0) at 1.25 eV.", "At a charge of +1, with two unpaired electrons and 91% of the atoms' spin on one V, it has 1 S at 2.33 Å, 2 Se at 2.47 Å and 1 Te at 2.66 Å, where Cd had 1 S at 2.54 Å, 2 Se at 2.65 Å and 1 Te at 2.80 Å. At a charge of 0, with three unpaired electrons and 94% of the atoms' spin on one V, it has 1 S at 2.39 Å, 2 Se at 2.55 Å and 1 Te at 2.74 Å, where Cd had 1 S at 2.54 Å, 2 Se at 2.65 Å and 1 Te at 2.80 Å."]}, "run_times": {"this_property": ["Our DFT code, r²SCAN single point, 2 runs (8 atoms): 5 s (36 k-points) and 15 s (200 k-points) on 4 vCPUs (AMD EPYC).", "Our DFT code, r²SCAN single point with band energies, 2 runs (8 atoms, 36 k-points): 4 s (bands at 3 k-points) and 19 s (bands at 49 k-points) on 4 vCPUs.", "Our DFT code, HSE06 single point (8 atoms, 75 k-points): 49 s on 16 vCPUs (AMD EPYC).", "Our DFT code, r²SCAN single point with band energies (8 atoms, 75 k-points, bands at 4 k-points): 10 s on 4 vCPUs (AMD EPYC).", "Our DFT code, r²SCAN DFPT Γ-point phonons, permittivity and Born charges with their ground state (8 atoms, 5×5×5 k-mesh, 7×7×7 k-mesh for the density and further k-points of its own for the field's response): 66 s on 16 vCPUs (AMD EPYC).", "pydefect, finite-size charge corrections, 26 runs: 2 to 3 s each on 4 vCPUs, summing to 57 s.", "Its runs, timed or not, include those on the perfect crystal, and the semilocal search for the defect's structures."]}}